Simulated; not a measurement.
{"formula": "Sr2BiFeO5", "space_group": "Cmc2_1", "property": "electric field gradients and quadrupole couplings", "method": {"name": "r²SCAN+U (U = 2.5 eV on Fe)", "program": "dft", "known_error": "In our tests on 74 crystals, none a known magnet or with a U, 83 quadrupole couplings lay typically 10% from the measured ones, but small ones can be far off, and in four salts with nearly degenerate d orbitals Fe's Mössbauer splittings were mostly 1.6 to 3 times too large."}, "notes": ["The gradients are for atoms at rest. Vzz is the tensor's principal value of largest size. A coupling is the size of eQVzz/h, for the isotope's tabulated quadrupole moment Q (Stone, IAEA, INDC(NDS)-0833, 2021, and for Bi arXiv:2503.19488). A site's number counts its element's sites in the structure's order. The gradients are calculated with harder PAW data than usual, which can change the gradients at elements other than Bi by about a tenth.", "Spin–orbit coupling is left out, which can move the gradients at and beside Bi. In our tests it moved some heavy elements' by next to nothing, and Bi's in Bi₂Se₃ by over half.", "The gradients are those of the magnetic state, whose order, uneven filling of the orbitals or slight distortion can give a site a gradient or an asymmetry that the structure's symmetry forbids. Where it makes a site's atoms differ, the largest is given. An NQR line leaves out the hyperfine field of that order, which would split it.", "The remaining notes are on the crystal's structure and ground state.", "In our tests on oxides, the gap in r²SCAN with a U missed measured ones by 0.5 eV on average, and was about as often too wide as too narrow.", "r²SCAN+U can choose the wrong magnetic order, or give one to a crystal that really has none."], "caution": "Some of these results are doubtful; see the notes after them.", "structure": {"cell": {"a": 3.505, "b": 13.879, "c": 11.608}, "sites": [["Sr", "4a", 0, 0.0863, 0], ["Sr", "4a", 0, 0.1598, 0.3062], ["Bi", "4a", 0, 0.1955, 0.5839], ["Fe", "4a", 0, 0.4617, 0.243], ["O", "4a", 0, 0.0051, 0.6862], ["O", "4a", 0, 0.2621, 0.9541], ["O", "4a", 0, 0.3266, 0.2209], ["O", "4a", 0, 0.3377, 0.6413], ["O", "4a", 0, 0.4918, 0.8919]], "relaxed_in": "r²SCAN+U (U = 2.5 eV on Fe)", "starting_structure": "a calculated one from the Alexandria database"}, "values": {"sites": {"Sr1": {"Vzz_1e21_V_per_m2": -6.3, "asymmetry": 0.38, "isotope": "87Sr", "quadrupole_coupling_size_MHz": 46.5, "highest_NQR_line_MHz": 7.65}, "Sr2": {"Vzz_1e21_V_per_m2": -2.85, "asymmetry": 0.97, "isotope": "87Sr", "quadrupole_coupling_size_MHz": 21.0, "highest_NQR_line_MHz": 3.21}, "Bi": {"Vzz_1e21_V_per_m2": -60.6, "asymmetry": 0.16, "Vzz_axis": "towards a neighbouring O", "isotope": "209Bi", "quadrupole_coupling_size_MHz": 618, "highest_NQR_line_MHz": 103}, "Fe": {"Vzz_1e21_V_per_m2": 8.09, "asymmetry": 0.5}, "O1": {"Vzz_1e21_V_per_m2": 5.15, "asymmetry": 0.14, "isotope": "17O", "quadrupole_coupling_size_MHz": 3.19, "highest_NQR_line_MHz": 0.952}, "O2": {"Vzz_1e21_V_per_m2": -4.39, "asymmetry": 0.57, "isotope": "17O", "quadrupole_coupling_size_MHz": 2.72, "highest_NQR_line_MHz": 0.772}, "O3": {"Vzz_1e21_V_per_m2": -2.29, "asymmetry": 0.67, "isotope": "17O", "quadrupole_coupling_size_MHz": 1.42, "highest_NQR_line_MHz": 0.396}, "O4": {"Vzz_1e21_V_per_m2": 7.73, "asymmetry": 0.28, "isotope": "17O", "quadrupole_coupling_size_MHz": 4.78, "highest_NQR_line_MHz": 1.41}, "O5": {"Vzz_1e21_V_per_m2": -2.51, "asymmetry": 1.0, "isotope": "17O", "quadrupole_coupling_size_MHz": 1.55, "highest_NQR_line_MHz": 0.411}}}, "ground_state": {"method": "r²SCAN+U", "program": "dft", "energy_above_hull_meV_per_atom": 78, "magnetic_order": "antiferromagnetic"}, "notes_on_the_results": {"notes": ["By Löwdin's projections, Bi's p orbital along the axis of Vzz holds 0.66 electrons, and the two across it 0.55 each on average. These counts move charge from anions to cations, so they compare only between sites with like neighbours, and to about 0.03 electron. In our tests an imbalance of under 0.2 electron followed the gradient poorly.", "Where the asymmetry is near 1, Vzz's sign and axis say little."]}, "run_times": {"this_property": ["r²SCAN+U single point with electric field gradients (36 atoms, 90 k-points, spin-polarised, 800 eV cutoff): 7.6 min on 16 vCPUs (AMD EPYC).", "r²SCAN+U single point (36 atoms, 90 k-points, spin-polarised): 95 s on 16 vCPUs (AMD EPYC).", "Together these used 2.5 vCPU-hours."]}}